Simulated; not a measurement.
{"title": "A matched pair for the selective deposition of Mo: MoCl₅, with aniline as the inhibitor, on Ta(110) and on SiO₂", "precursor": "MoCl₅ [molybdenum pentachloride]", "inhibitor": "aniline", "series": ["Selective deposition: MoCl₅ [molybdenum pentachloride], after aniline, on two surfaces. The first is each member in turn, and the second is amorphous SiO₂ with 4.1 OH per nm²"], "method": "Plane-wave PAW DFT, on periodic slabs. Learned potentials quenched any glass and proposed the poses and paths, and r²SCAN+rVV10 refined the lowest, so it gives the structures, bond lengths and charges. The other functionals' energies are single points on those structures, with hybrids only where the slab has a gap. A lower pose or path may exist, and only a few sorts of first reaction were searched. On a layer those were up to three sorts at what is left of the surface, and one attack on the inhibitor.", "known_errors": "Such calculations failed our test of whether they predict a measured selectivity. A kinetic rule, which we fixed beforehand, turned their energies into a call of growth on one surface, on the other, or with no selectivity. It was right for 22 of 50 published cases (44%), where always saying “no selectivity” is right for 25. Of the 25 selective cases it got 6 and had 3 backwards, and it called 9 of the other 25 selective. Where all the functionals agreed it was right for 19 of 38. On 24 further cases it got 11, as does that same guess. This tests the slabs, the energies and that rule together, and says nothing of any one energy's accuracy. The simpler comparisons of rates that are given here weren't tested themselves, and neither they nor the methods' agreement should be read as a forecast of whether or where a film grows. Each surface is one small, ideal patch, which is taken to stay as it is. A rate is that of the most reactive site that was found, however scarce, so a face with few such sites can seem as reactive as one with many. Steps, grain boundaries, dirt, later reactions, the precursor's decomposition in the gas and the growth of nuclei are left out, so a ratio of first steps' rates isn't a film's selectivity. This method's transition states missed our check against measurements: r²SCAN+rVV10 put 18 of 19, mostly of small molecules on silicon and metals, lower against the gas than experiments do, and was off by 0.38 eV on average (76% of their mean size, or 3.7 decades in a rate at 250 °C), and rev-vdW-DF2 by 0.30 eV (59%). A second check judged r²SCAN+rVV10's mean errors by pass marks that we fixed beforehand. Its measurements are mostly of small molecules, and its desorptions mostly of weakly bound ones, near 200 K. The 55 free-energy barriers to desorption from metals were 22% off, mostly too high, which passes, but is no better than guessing one value for all (rev-vdW-DF2 was 30% off, mostly too low, and misses). Without Au and Ag r²SCAN+rVV10's error is 32%, which would miss. The 31 on bare oxides and graphite were 18% off, which passes (rev-vdW-DF2 was 29% off, and misses). The 20 prefactors of desorption were 1.5 decades off, mostly too high, which only just passes, but is no better than guessing one value for all. The 16 free-energy barriers to a first reaction on metals were 26% off, mostly too low, which misses (rev-vdW-DF2 was 26% off, mostly too low, and misses). The 14 free-energy barriers to a layer's decomposition on metals were 51% off, mostly too high, which misses, and is no better than guessing one value for all (rev-vdW-DF2 was 50% off, and misses). The worst was four times too high, in a perfect layer that left its fragments no free site, and 3 more layers gave no value. The 10 chances that a precursor reacts at a collision were 4.2 decades off, too high in 8, which misses, and is no better than guessing one value for all (rev-vdW-DF2 was 4.0 decades off, too high in 8, and misses). About half of those references are our estimates from the dose that saturates a face, whereas the calculation is for its best site. The 12 chances that H₂ or CH₄ reacts at a collision with a metal were 1.6 decades off, too high in 12, which passes (rev-vdW-DF2 was 1.0 decades off, too high in 10, and passes). The 43 full layers' densities were 27% off, which misses. On metals the outcome was right for 42 of 43 molecules that react on heating, and 18 of 27 that leave whole, which misses. Another 5 of its slowest cases hadn't ended. No rate was checked for a precursor of Mo, Ru or Hf, on a native oxide, or for any precursor on a layer. The SiO₂ slab isn't in its lowest form. The values here count from the slab as it was prepared, unless they say otherwise.", "definitions": "Energies are electronic ones, in eV, with no zero-point term. A binding energy, a top and a reaction energy count from the surface and the molecule apart, and are negative where they lie lower. A reaction's top is its highest saddle, or what stands in for one, and its products may lie higher still. Its barrier is that top above the whole molecule's bound state, as it's given. No barrier was searched between that state and the gas or a path's start, so the desorption barrier is taken as the binding's size. A reaction's values are those of the site where its path was followed, and its product may lie lower at another. A table of the fastest reaction's rates takes each method's own fastest at each temperature. But on a layer each reaction's way in from the gas was followed too, and gives the top where it's the harder step. A star marks what is bound to the surface, and ·H a molecule or ligand that has taken up a hydrogen.", "rates": {"about": "Rates are by transition-state theory, from each named method's energies on r²SCAN+rVV10's structures, with a value for each temperature. The spread is the range of the methods' logarithms. rev-vdW-DF2 and optB88-vdW are close kin, so their agreement shows little. Gases are ideal, with their translation, rigid rotation, symmetry number and spin. Calculated vibrations are r²SCAN+rVV10's harmonic ones, of the whole molecule and of the surface's light atoms that it engages. A small imaginary one counts as real, and any under 50 cm⁻¹ is raised to that. Vibrations from the clean face are r²SCAN+rVV10's harmonic ones for the same sort of state without the inhibitor, so they leave out any entropy that crowding takes. Estimated vibrations come from a rule of ours, which turns a gas's rigid motions into soft vibrations and is fitted to calculated ones, so their prefactors are only typical ones. On 919 calculated states, most of them outside that fit, it misses the free energy's thermal part by 12% on average (about 13-fold in a rate at 280 °C), and by far more with bulky ligands, so it's shifted to match a like calculated state where there is one. Every site is taken to cover 0.2 nm², to match the calculated one, to ignore its neighbours and to trap each molecule that strikes it while it's empty. Desorption follows from that by detailed balance. “At once” marks a constant over kT/h, about 10¹³ s⁻¹, where this theory fails and no spread is given. A reaction's rate is how fast an unreacted site is converted for good, if that were its only reaction. A product can fall back until its by-product leaves, or until a further step uses it up, which is assumed to take a second. Only the time that a site spends unreacted is counted, so a rate can exceed that step's. A reaction with no barrier, whose product lies below the bound molecule, is taken straight from the gas, with no wait as that molecule, so its rate is an upper limit. An H atom that splits off an arriving molecule on a metal is assumed not to return. The rate includes the wait for a molecule, so it can't exceed the collisions, and methods that all reach that limit may still differ on the barrier. Tunnelling, other conformers and a weakly bound molecule's free gliding are left out, so the spread isn't the whole error. These are single steps on an ideal face, and not rates of growth.", "celsius": [250, 400, 550], "pressures_Pa": {"precursor": 10, "inhibitor": 100}}, "surfaces": {"Ta(110)": {"is": "bare Ta(110)", "work_function_eV": {"r²SCAN+rVV10": 4.98}}, "SiO₂": {"is": "amorphous SiO₂ with 4.1 OH per nm²", "note": "This is one patch of 1.5 nm² of one glass, whose sites differ from each other and from other patches'. It has strained small rings, and hollows about 5 Å deep.", "slab's_band_edges_from_the_vacuum_eV": {"r²SCAN+rVV10": {"highest_filled": -8.15, "lowest_empty": -1.93}, "HSE06-D3(BJ)": {"highest_filled": -9.09, "lowest_empty": -1.75}}}}, "precursor_on_the_clean_surfaces": {"Ta(110)": {"cell": "1.23 nm², 64 atoms before the gas, 3×3 k-points and 510 eV", "doubts": ["Some of these results are doubtful; see the notes after them."], "whole_molecule": {"held_by": "4 bonds between its Mo and the face's Ta and 12 bonds between its Cl and the face's Ta", "shortest_distances_Å": {"its Mo to the face's Ta": 2.63, "its Cl to the face's Ta": 2.59}, "its_most_stretched_bond": "Mo–Cl, by 16%", "bader_charge_of_the_bound_molecule_e": -2.7, "binding_energy_eV": {"r²SCAN+rVV10": -8.87, "rev-vdW-DF2": -7.77, "optB88-vdW": -7.56, "spread": "1.31 eV (15%)"}, "vibrations": "calculated", "desorption": {"log10_prefactor_per_second_at_400_C": 18.6, "log10_rate_constant_per_second": {"r²SCAN+rVV10": [-65.5, -46.8, -34.9], "rev-vdW-DF2": [-54.9, -38.5, -28.1], "optB88-vdW": [-52.9, -37.0, -26.8], "spread": [12.6, 9.8, 8.1]}}}, "fastest_reaction_by_r²SCAN+rVV10_at_400_C": {"equation": "MoCl₅ → MoCl₄* + Cl*", "doubts": ["Some of these results are doubtful; see the notes after them."], "sort": "scission of its Mo–Cl bond", "bader_charge_of_the_gas's_atoms_at_its_end_e": -2.63, "vibrations": "calculated", "notes_on_the_results": {"doubts": ["No barrier was found on the path to its product. By r²SCAN+rVV10 at 400 °C its product mostly falls back, so its rate rests on the assumed further step, and would be higher if that is quicker, as when its parts move apart on the metal or one of them desorbs."]}}, "log10_rate_of_the_fastest_reaction_per_site_per_second": {"r²SCAN+rVV10": [-3.5, -2.8, -2.4], "rev-vdW-DF2": [-1.6, -1.3, -1.1], "optB88-vdW": [-0.8, -0.7, -0.6], "spread": [2.7, 2.1, 1.8]}, "notes_on_the_results": {"doubts": ["The search for poses also met a reacted state (MoCl₅ → MoCl* + Cl* + Cl* + Cl* + Cl*) at about -10.5 eV in r²SCAN+rVV10, below the bound molecule and every product on the surface that is given. No path to it is given, so the molecule may be held more firmly than these values and rates suggest."]}}, "SiO₂": {"cell": "1.45 nm², 101 atoms before the gas, 1×1 k-points and 540 eV", "whole_molecule": {"held_by": "1 bond between its Mo and the face's O and 1 hydrogen bond between its Cl and the face's H", "shortest_distances_Å": {"its Mo to the face's O": 2.28, "its Cl to the face's H": 2.11}, "bader_charge_of_the_bound_molecule_e": -0.04, "binding_energy_eV": {"r²SCAN+rVV10": -1.08, "rev-vdW-DF2": -0.9, "optB88-vdW": -1.18, "HSE06-D3(BJ)": -1.15, "spread": "0.28 eV (26%)"}, "vibrations": "calculated", "desorption": {"log10_prefactor_per_second_at_400_C": 17.6, "log10_rate_constant_per_second": {"r²SCAN+rVV10": [8.3, 10.4, 11.7], "rev-vdW-DF2": [10.0, 11.7, 12.8], "optB88-vdW": [7.4, 9.7, 11.1], "HSE06-D3(BJ)": [7.6, 9.9, 11.3], "spread": [2.6, 2.0, 1.7]}}}, "fastest_reaction_by_r²SCAN+rVV10_at_400_C": {"equation": "O–H* + MoCl₅ → O–MoCl₄* + HCl", "doubts": ["Some of these results are doubtful; see the notes after them."], "sort": "exchange of its Cl with the face's O–H", "lengths_at_its_top_Å": {"O–H, parting": 1.83, "H–Cl, forming": 1.31, "Mo–O, forming": 1.96}, "barrier_eV": {"r²SCAN+rVV10": 0.66, "rev-vdW-DF2": 0.6, "optB88-vdW": 0.56, "HSE06-D3(BJ)": 0.64, "spread": "0.10 eV (15%)"}, "top_eV": {"r²SCAN+rVV10": -0.41, "rev-vdW-DF2": -0.31, "optB88-vdW": -0.62, "HSE06-D3(BJ)": -0.51, "spread": "0.31 eV (76%)"}, "reaction_energy_with_the_by_product_in_the_gas_eV": {"r²SCAN+rVV10": -0.2, "rev-vdW-DF2": -0.15, "optB88-vdW": -0.4, "HSE06-D3(BJ)": -0.35, "spread": "0.25 eV (125%)"}, "the_same_with_the_product_settled_to_a_lower_form_which_the_rates_do_not_use_eV": {"r²SCAN+rVV10": -0.67, "rev-vdW-DF2": -0.5, "optB88-vdW": -0.65, "HSE06-D3(BJ)": -0.72, "spread": "0.22 eV (33%)"}, "desorption_barrier_of_the_by_product_eV": {"r²SCAN+rVV10": 0.34, "rev-vdW-DF2": 0.31, "optB88-vdW": 0.4, "HSE06-D3(BJ)": 0.37, "spread": "0.09 eV (26%)"}, "vibrations": "calculated", "log10_prefactor_per_second_at_400_C": 13.3, "notes_on_the_results": {"doubts": ["Another proposed path, which might be lower, came to nothing in DFT."]}}, "log10_rate_of_the_fastest_reaction_per_site_per_second": {"r²SCAN+rVV10": [3.1, 2.3, 1.8], "rev-vdW-DF2": [2.2, 1.6, 1.2], "optB88-vdW": [4.1, 3.7, 3.1], "HSE06-D3(BJ)": [3.8, 3.0, 2.4], "spread": [1.9, 2.1, 1.9]}, "other_reactions": [{"equation": "MoCl₅ → MoCl₄* + Cl*", "no_result": "DFT followed it, but its top, its product or its rate was unsound, so its values are left out. As calculated it wasn't clearly faster than those that are given, though it might be."}]}}, "inhibitor_on_the_clean_surfaces": {"Ta(110)": {"cell": "1.23 nm², 64 atoms before the gas, 3×3 k-points and 510 eV", "whole_molecule": {"held_by": "11 bonds between its C and the face's Ta and 1 bond between its N and the face's Ta", "shortest_distances_Å": {"its C to the face's Ta": 2.32, "its N to the face's Ta": 2.31}, "its_most_stretched_bond": "C–C, by 5%", "bader_charge_of_the_bound_molecule_e": -1.3, "binding_energy_eV": {"r²SCAN+rVV10": -3.91, "rev-vdW-DF2": -3.15, "optB88-vdW": -2.86, "spread": "1.05 eV (27%)"}, "vibrations": "calculated", "desorption": {"log10_prefactor_per_second_at_400_C": 19.1, "log10_rate_constant_per_second": {"r²SCAN+rVV10": [-18.8, -10.3, -4.9], "rev-vdW-DF2": [-11.4, -4.6, -0.3], "optB88-vdW": [-8.6, -2.4, 1.5], "spread": [10.2, 7.9, 6.4]}}}, "fastest_reaction_by_r²SCAN+rVV10_at_400_C": {"equation": "aniline → C₆H₆N* + H*, by C–H scission", "doubts": ["Some of these results are doubtful; see the notes after them."], "sort": "scission of one of its C–H bonds", "lengths_at_its_top_Å": {"C–H, parting": 1.48}, "bader_charge_of_the_gas's_atoms_at_its_end_e": -2.67, "barrier_eV": {"r²SCAN+rVV10": 0.54, "rev-vdW-DF2": 0.49, "optB88-vdW": 0.51, "spread": "0.05 eV (9%)"}, "reaction_energy_eV": {"r²SCAN+rVV10": -4.6, "rev-vdW-DF2": -3.76, "optB88-vdW": -3.49, "spread": "1.11 eV (24%)"}, "vibrations": "calculated", "log10_prefactor_per_second_at_400_C": 12.9, "notes_on_the_results": {"doubts": ["Its reaction energy is that of a lower form of the product, to which no way was calculated."]}}, "log10_rate_of_the_fastest_reaction_per_site_per_second": {"r²SCAN+rVV10": [5.4, 5.3, 5.3], "rev-vdW-DF2": [5.4, 5.3, 5.3], "optB88-vdW": [5.4, 5.3, 5.3], "spread": [0.0, 0.0, 0.0]}, "other_reactions": [{"equation": "aniline → NHPh* + H*, by N–H scission", "doubts": ["Some of these results are doubtful; see the notes after them."], "r²SCAN+rVV10": {"reaction_energy_eV": -5.29}, "notes_on_the_results": {"doubts": ["Its reaction energy is that of a lower form of the product, to which no way was calculated."]}}]}, "SiO₂": {"cell": "1.45 nm², 101 atoms before the gas, 1×1 k-points and 540 eV", "whole_molecule": {"held_by": "1 hydrogen bond between its N and the face's H", "shortest_distances_Å": {"its N to the face's H": 1.73}, "bader_charge_of_the_bound_molecule_e": 0.11, "binding_energy_eV": {"r²SCAN+rVV10": -1.13, "rev-vdW-DF2": -1.03, "optB88-vdW": -1.3, "HSE06-D3(BJ)": -1.16, "ωB97M-V": -1.17, "spread": "0.27 eV (24%)"}, "vibrations": "calculated", "desorption": {"log10_prefactor_per_second_at_400_C": 17.1, "log10_rate_constant_per_second": {"r²SCAN+rVV10": [7.5, 9.6, 11.0], "rev-vdW-DF2": [8.5, 10.4, 11.6], "optB88-vdW": [5.8, 8.4, 9.9], "HSE06-D3(BJ)": [7.2, 9.4, 10.8], "ωB97M-V": [7.1, 9.4, 10.8], "spread": [2.7, 2.0, 1.7]}}}, "fastest_reaction_by_r²SCAN+rVV10_at_400_C": {"equation": "OH* + aniline → NHPh* + H₂O", "doubts": ["Some of these results are doubtful; see the notes after them."], "sort": "condensation of its N–H with the face's O–H group", "lengths_at_its_top_Å": {"N–H, parting": 1.34, "O–H, parting": 1.34, "Si–N, forming": 1.85, "H–O, forming": 1.18}, "barrier_eV": {"r²SCAN+rVV10": 1.66, "rev-vdW-DF2": 1.54, "optB88-vdW": 1.68, "HSE06-D3(BJ)": 1.67, "ωB97M-V": 1.8, "spread": "0.26 eV (16%)"}, "desorption_barrier_of_the_by_product_eV": {"r²SCAN+rVV10": 0.5, "rev-vdW-DF2": 0.38, "optB88-vdW": 0.46, "HSE06-D3(BJ)": 0.39, "ωB97M-V": 0.47, "spread": "0.12 eV (24%)"}, "vibrations": "calculated", "log10_prefactor_per_second_at_400_C": 11.8, "notes_on_the_results": {"doubts": ["An approximate top stands in for its transition state, so its rate is rough.", "Its top is a saddle that a separate search of ours found, and wasn't converged again here."]}}, "log10_rate_of_the_fastest_reaction_per_site_per_second": {"r²SCAN+rVV10": [-4.9, -3.9, -3.2], "rev-vdW-DF2": [-4.7, -3.7, -3.1], "optB88-vdW": [-3.6, -2.8, -2.3], "HSE06-D3(BJ)": [-4.7, -3.7, -3.1], "ωB97M-V": [-5.9, -4.7, -3.8], "spread": [2.3, 1.9, 1.5]}, "other_reactions": [{"equation": "aniline → NHPh* + H*, by N–H scission, opening one of the face's Si–O bonds", "r²SCAN+rVV10": {"reaction_energy_eV": -0.46}, "notes_on_the_results": {"doubts": ["At 400 °C its product mostly falls back."]}}]}}, "inhibitor_layers": {"Ta(110)": {"form": "a layer of C₆H₆N from aniline, held by N–Ta and C–Ta bonds (aniline → C₆H₆N* + ½ H₂)", "molecules_in_the_cell": 3, "molecules_per_nm2": 2.4, "height_Å": 3.1, "bonds_to_the_face": {"N–Ta": {"for_each_molecule": 2.0, "mean_Å": 2.19}, "C–Ta": {"for_each_molecule": 11.0, "mean_Å": 2.45}}, "share_of_the_face_hidden_from_above": 0.88, "widest_opening_from_above_Å": 1.6, "widest_opening_with_one_missing_Å": 4.9, "energy_of_adding_the_first_eV": {"r²SCAN+rVV10": -4.14, "rev-vdW-DF2": -3.45, "optB88-vdW": -3.2, "spread": "0.94 eV (23%)"}}, "SiO₂": {"form": "a layer of C₆H₆N from aniline, held by N–Si bonds, in place of some of the face's OH (aniline + OH* → C₆H₆N* + H₂O)", "molecules_in_the_cell": 5, "molecules_per_nm2": 3.4, "height_Å": 3.9, "bonds_to_the_face": {"N–Si": {"mean_Å": 1.7}}, "hydrogen_bonds": {"the face's O–H to its N": {"for_each_molecule": 0.2, "mean_Å": 1.78}, "its N–H to the face's O": {"for_each_molecule": 0.2, "mean_Å": 2.17}}, "share_of_the_face_hidden_from_above": 0.81, "widest_opening_from_above_Å": 3.2, "widest_opening_with_one_missing_Å": 4.3, "energy_of_adding_the_first_eV": {"r²SCAN+rVV10": 0.11, "rev-vdW-DF2": 0.12, "optB88-vdW": -0.07, "HSE06-D3(BJ)": -0.05, "ωB97M-V": 0.0, "spread": "0.19 eV (173%)"}, "notes_on_the_results": {"doubts": ["By r²SCAN+rVV10 this form wouldn't be taken up in 100 s at 100 Pa and then stay for a second, between 100 and 300 °C, so the layer may not form.", "At 200 °C, with the inhibitor at 100 Pa and what it gives off at 0.1 Pa, this layer's free energy is about 0.4 eV a cell above that of a layer of 1 molecule, by r²SCAN+rVV10 and a lone molecule's thermal terms. So it would fill only with more of the inhibitor, or less of that gas."]}}}, "precursor_on_a_full_layer": {"Ta(110)": {"cell": "1.23 nm², with 103 atoms in the slab and its layer, 3×3 k-points and a cutoff of 510 eV", "doubts": ["Some of these results are doubtful; see the notes after them."], "not_searched": ["No further reaction was searched, since in the learned potential the precursor reacts freely with the face itself."], "whole_molecule": {"held_by": "the charge that it has traded with the surface, with hydrogen bonding of its Cl to an inhibitor's H", "shortest_distances_Å": {"its Cl to an inhibitor's H": 2.44}, "height_of_its_Mo_above_the_undisturbed_layer's_highest_heavy_atom_Å": 2.8, "bader_charge_of_the_bound_molecule_e": -0.89, "binding_energy_eV": {"r²SCAN+rVV10": -2.49, "rev-vdW-DF2": -2.01, "optB88-vdW": -2.27, "spread": "0.48 eV (19%)"}, "vibrations": "estimated", "desorption": {"log10_prefactor_per_second_at_400_C": 16.8, "log10_rate_constant_per_second": {"r²SCAN+rVV10": [-5.8, -0.7, 2.5], "rev-vdW-DF2": [-1.2, 2.9, 5.4], "optB88-vdW": [-3.6, 1.0, 3.8], "spread": [4.6, 3.6, 2.9]}}}, "fastest_reaction_by_r²SCAN+rVV10_at_400_C": {"equation": "MoCl₅ → MoCl₄* + Cl*", "doubts": ["Some of these results are doubtful; see the notes after them."], "sort": "scission of its Mo–Cl bond", "reaction_energy_eV": {"r²SCAN+rVV10": -2.72, "rev-vdW-DF2": -1.95, "optB88-vdW": -2.15, "spread": "0.77 eV (28%)"}, "vibrations": "from the clean face and estimated", "notes_on_the_results": {"doubts": ["No barrier was found on the path to its product, so its rate is an upper limit.", "That nothing hinders its way from the gas is the learned potential's finding alone.", "Its product has a MoCl₄ with no bond to the face or the layer. Whether that would stay wasn't calculated."]}}, "log10_rate_of_the_fastest_reaction_per_site_per_second": {"r²SCAN+rVV10": [4.1, 3.9, 0.9], "rev-vdW-DF2": [2.6, -1.4, -3.9], "optB88-vdW": [4.0, 0.2, -2.6], "spread": [1.5, 5.3, 4.8]}, "other_reactions": [{"equation": "MoCl₅ → its products* (Mo–Cl parted)", "doubts": ["Some of these results are doubtful; see the notes after them."], "r²SCAN+rVV10": {"reaction_energy_eV": -2.72}, "notes_on_the_results": {"doubts": ["No barrier was found.", "That nothing hinders its way from the gas is the learned potential's finding alone.", "Its product has a MoCl₄ with no bond to the face or the layer. Whether that would stay wasn't calculated."]}}], "notes_on_the_results": {"doubts": ["The bound precursor is partly or wholly an ion, with no bond to the face or the layer. Such ions repel, so this binding holds only for about one to a cell, and doesn't show that they would fill the sites. No hybrid checked that transfer of charge, which semilocal functionals tend to overstate."]}}, "SiO₂": "It wasn't calculated, since this layer isn't shown to stay at any of these temperatures, by any of the methods."}, "precursor_on_a_layer_with_one_molecule_missing": {"Ta(110)": {"cell": "1.23 nm², with 90 atoms in the slab and its layer, 3×3 k-points and a cutoff of 510 eV", "not_searched": ["No further reaction was searched, since in the learned potential the precursor reacts freely with the face itself."], "whole_molecule": {"held_by": "bonding of its Mo to the face's Ta and bonding of its Cl to the face's Ta", "shortest_distances_Å": {"its Cl to the face's Ta": 2.44, "its Mo to the face's Ta": 2.7}, "height_of_its_Mo_above_the_undisturbed_layer's_highest_heavy_atom_Å": -0.3, "bader_charge_of_the_bound_molecule_e": -2.37, "binding_energy_eV": {"r²SCAN+rVV10": -7.59, "rev-vdW-DF2": -6.62, "optB88-vdW": -6.61, "spread": "0.98 eV (13%)"}, "vibrations": "estimated", "desorption": {"log10_prefactor_per_second_at_400_C": 19.0, "log10_rate_constant_per_second": {"r²SCAN+rVV10": [-52.9, -36.8, -26.7], "rev-vdW-DF2": [-43.5, -29.5, -20.7], "optB88-vdW": [-43.4, -29.5, -20.7], "spread": [9.5, 7.3, 6.0]}}}, "fastest_reaction_by_r²SCAN+rVV10_at_400_C": {"equation": "MoCl₅ → its products* (Mo–Cl parted)", "doubts": ["Some of these results are doubtful; see the notes after them."], "sort": "the reaction of a pose as DFT relaxed it", "reaction_energy_eV": {"r²SCAN+rVV10": -7.84, "rev-vdW-DF2": -6.92, "optB88-vdW": -6.88, "spread": "0.96 eV (12%)"}, "vibrations": "estimated", "notes_on_the_results": {"doubts": ["No barrier was found on the path to its product, so its rate is an upper limit.", "That nothing hinders its way from the gas is the learned potential's finding alone."]}}, "log10_rate_of_the_fastest_reaction_per_site_per_second": {"r²SCAN+rVV10": [4.1, 4.1, 4.0], "rev-vdW-DF2": [4.1, 4.1, 4.0], "optB88-vdW": [4.1, 4.1, 4.0], "spread": [0.0, 0.0, 0.0]}, "other_reactions": [{"equation": "MoCl₅ → MoCl₄* + Cl*", "r²SCAN+rVV10": {"top_eV": -7.28, "reaction_energy_eV": -7.46}, "notes_on_the_results": {"doubts": ["At 400 °C its product mostly falls back."]}}]}, "SiO₂": "It wasn't calculated, since this layer isn't shown to stay at any of these temperatures, by any of the methods."}, "comparison": {"about": "These are calculated steps on ideal slabs, and no forecast of whether or where a film grows, even where the methods agree. A rule that we built on such steps called 22 of 50 published cases of selective deposition rightly (44%), where always saying “no selectivity” gets 25. What follows comes from the same states as the rates above. The precursor's uptake is how often an empty site gains it for at least a second. Where the bound molecule stays that long, every collision is assumed to count, less any that a calculated saddle before that state turns back. Otherwise it's the collisions times the chance of its likeliest reaction that leaves its central atom there. It has a range where a product can fall back or carry that atom off, or where the whole molecule, if it ignored its neighbours, would fill most sites but leaves within a second, as the further step that uses that state up takes a second or no time. Where r²SCAN+rVV10 has a by-product leave within that second, its calculated exit is the further step, and gives no range. By our own criterion the inhibitor stays where a lone molecule takes the layer's form within 100 s at 100 Pa, and then can't return to the gas within a second. A form that loses an H to a metal, or an acidic one to a bare metallic nitride's N or a metal's adsorbed O (whose hop to the metal is assumed), stays instead unless it's over 0.2 eV uphill in free energy, with that H adsorbed or gone as H₂ at 0.1 Pa, and always where we lack the H's energy. The layer is then taken to be complete, unless heat removes one of its molecules, or takes one over the top of a scission on a metal (other than a β hydrogen's), within a second, which may only thin it, and the precursor then has no rate. Nor has it where a form that wouldn't last crosses such a top, or loses one of two fragments other than H, sooner than it returns to the gas. Otherwise, where no form stays the surface is taken to be clean, though a few molecules may still break there, and where only another form does, whose layer wasn't calculated, the precursor has no rate. A layer is full by our own cut-off on what a further molecule gains, and a missing molecule's site is as it was before the inhibitor came. Further bonds, cross-links and reactions of a molecule's leftover ligands are left out, and only a few sorts of loss were searched. A form that has given off a by-product is assumed not to return, though on a hydroxylated oxide it might, by taking a neighbouring OH's proton.", "the_inhibitor's_fate": {"Ta(110)": {"note": "These leave out its decomposition, which has no calculated rate.", "r²SCAN+rVV10": ["stays unless it decomposes", "stays unless it decomposes", "stays unless it decomposes"], "rev-vdW-DF2": ["stays unless it decomposes", "stays unless it decomposes", "stays unless it decomposes"], "optB88-vdW": ["stays unless it decomposes", "stays unless it decomposes", "stays unless it decomposes"]}, "SiO₂": {"r²SCAN+rVV10": ["reacts too slowly to stay", "reacts too slowly to stay", "reacts too slowly to stay"], "rev-vdW-DF2": ["reacts too slowly to stay", "reacts too slowly to stay", "reacts too slowly to stay"], "optB88-vdW": ["reacts too slowly to stay", "reacts too slowly to stay", "reacts too slowly to stay"], "HSE06-D3(BJ)": ["reacts too slowly to stay", "reacts too slowly to stay", "reacts too slowly to stay"], "ωB97M-V": ["reacts too slowly to stay", "reacts too slowly to stay", "reacts too slowly to stay"]}}, "log10_of_the_precursor's_uptake_on_Ta(110)_over_that_on_SiO₂": {"without the inhibitor": {"r²SCAN+rVV10": [1.0, 1.8, 2.2], "rev-vdW-DF2": [2.0, 2.5, 2.8], "optB88-vdW": [0.0, 0.4, 1.0], "spread": [2.0, 2.1, 1.8]}}, "at_400_C": {"the inhibitor": "By r²SCAN+rVV10, on Ta(110) the inhibitor stays unless it decomposes, and on SiO₂ it reacts too slowly to stay. On Ta(110) no rate is given for the layer's loss by heat or H₂. On SiO₂ the inhibitor would react in about 10^3.9 s, so a longer dose or a slightly lower barrier would leave some of it. On SiO₂ the inhibitor's own barrier is rough, as its top is no saddle.", "without the inhibitor": "By r²SCAN+rVV10, on Ta(110) the precursor binds by 8.9 eV and stays, and is assumed to be taken up at every collision, which is an upper limit, as any barrier on its way in is left out. On SiO₂ the precursor is taken up by reacting (O–H* + MoCl₅ → O–MoCl₄* + HCl), at about 10^2 s⁻¹. On SiO₂ that reaction may have an easier way than the one that is given, so the rate may be too low. Its calculated uptake is at least tenfold faster on Ta(110) by r²SCAN+rVV10 and rev-vdW-DF2, but within tenfold on the two by optB88-vdW. It's over 1 s⁻¹ on both by all 3 methods."}}, "run_times": {"about": "Measured hours of all the calculations that this pair draws on, most of which other records share. A card is a GPU.", "programs": ["dft", "dft", "PET-MAD-S 1.6.0", "dft-python", "simple-dftd3 1.7"], "r²SCAN+rVV10": {"core_hours": 1899.82}, "rev-vdW-DF2": {"core_hours": 191.69}, "optB88-vdW": {"core_hours": 205.32}, "HSE06-D3(BJ)": {"core_hours": 4.04, "card_hours": 0.14}, "ωB97M-V": {"core_hours": 6.77, "card_hours": 0.16}, "searches, and other runs": {"core_hours": 524.49, "card_hours": 0.16}}}